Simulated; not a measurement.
{"formula": "PbTiO3", "space_group": "P4mm", "property": "point defect", "of": {"defect": "Ti on Pb's site"}, "method": {"name": "r²SCAN supercell at one k-point, searched from several starting structures in PBEsol, relaxed in VASP, given its energies by single points in our DFT code, corrected for its size, and set against HSE06's band edges, with VASP's changes of energy in a larger supercell of 125 atoms", "program": "VASP 6.6.1 for the supercells' structures, with our DFT code for their energies, our DFT code for the band edges and the permittivity, and pydefect 0.10.1 for the correction", "known_error": "This sort of defect wasn't checked systematically, but donors' levels deeper than 0.1 eV were 0.4 eV from measured ones on average, and anion vacancies' 0.6 eV; formation energies were 0.5 eV off for Schottky and Frenkel pairs, nearly all in halides, and a like calculation of neutral oxygen vacancies was 0.8 eV off; those tests had no larger supercell. All those tests but the oxygen vacancies' had VASP's energies for the supercells, and not our DFT code's. The cells weren't relaxed again in our DFT code, which would usually change the energies only slightly. A capture's relaxation and emission peak are more sensitive to that."}, "notes": ["Charges from +2 to 0 were calculated, in a supercell of 60 atoms whose images lie 9.7 Å apart. There, at one mean-value k-point, away from Γ, VASP relaxed ten defect structures with PBEsol, and then, with r²SCAN, the best at each charge that the defect held. A relaxation stops, often at its first step in the second functional, once it is predicted to gain under 4 meV more in the first or 8 meV in the second, and that gain is counted. One that runs out of steps may have up to 50 meV left. The size correction (after Kumagai and Oba) uses a static permittivity of 17 to 52 by axis.", "Where Ti has a partly filled d or f shell, its levels are less sure, since r²SCAN misplaces such a shell.", "The remaining notes are on the crystal's structure and ground state.", "The gap in r²SCAN is typically 20 to 30% too narrow, by our tests."], "caution": "Some of these results are doubtful; see the notes after them.", "structure": {"cell": {"a": 3.842, "c": 4.486}, "sites": [["Pb", "1a", 0, 0, 0], ["Ti", "1b", 0.5, 0.5, 0.4515], ["O", "1b", 0.5, 0.5, 0.8397], ["O", "2c", 0.5, 0, 0.3486]], "relaxed_in": "r²SCAN", "starting_structure": "a measured one from the Crystallography Open Database"}, "values": {"host_band_gap_eV": 3.06, "stable_charges": [2, 1, 0], "further_charges_may_be_stable": true, "transition_levels": [{"charges": "+2/+1", "above_valence_band_eV": 1.84, "below_conduction_band_eV": 1.23}, {"charges": "+1/0", "above_valence_band_eV": null, "below_conduction_band_eV": null}], "formation_energy_with_fermi_level_at_valence_band_top_eV": {"+2": -1.55, "+1": 0.28, "0": null}, "formation_energy_with_fermi_level_in_mid_gap_eV": 1.51, "growth_for_these_energies": {"favours_the_defect": "most", "chemical_potentials_from_elements_at_0_K_eV": {"Ti": -4.63, "Pb": 0.0}, "in_equilibrium_with": ["elemental Pb", "solid PbTi₃O₇ from the Materials Project"]}, "opposite_growth": {"chemical_potentials_from_elements_at_0_K_eV": {"Ti": -8.03, "Pb": -1.4}, "in_equilibrium_with": ["O₂ gas at 1000 K and 1 bar", "solid PbO from the Materials Project"], "adds_to_formation_energy_eV": 2.0}, "unpaired_electrons": {"+2": 0, "+1": 1}, "capture_of_a_carrier": {"charge_before": 1, "captures": "hole", "zero_phonon_line_eV": 1.84, "relaxation_energy_eV": 0.87, "mean_phonon_energy_meV": 68, "huang_rhys_factor": 12.8, "classical_barrier_to_nonradiative_capture_eV": 0.27, "emission_peak_if_radiative_eV": 0.97, "emission_width_at_300_K_eV": 0.61}}, "ground_state": {"method": "r²SCAN", "program": "our DFT code", "energy_above_hull_meV_per_atom": 0, "magnetic_order": "none"}, "notes_on_the_results": {"notes": ["Aligned by the mean electrostatic potential, HSE06's valence-band top lies 0.37 eV below r²SCAN's, and its conduction-band bottom 0.55 eV above r²SCAN's, whose gap is 2.14 eV with the supercell's settings. These values leave out spin–orbit coupling, which narrows the ground state's gap by 0.02 eV. Unless it is said below, a deep level stays put while those edges move, so its depth changes by that edge's shift.", "The formation energies and levels are from single points in our DFT code with r²SCAN, at the same k-point, on the structures that VASP relaxed: the perfect cell's and the defect's at charges of +2, +1 and 0. The elements' energies are our DFT code's too, as the chemical potentials are. The structures, the spins, the orbitals that decide which states count, the band masses, the changes in the larger supercell and the relaxation that follows a capture are VASP's. So are r²SCAN's own gap and band edges above.", "With r²SCAN, VASP also relaxed the states that are stable or nearly so in a larger supercell, of 125 atoms whose images lie 12.4 Å apart, and corrected them likewise. That changed their energies by −0.15 eV at +2 and −0.09 eV at +1. The results include those changes, while the structures, the relaxation that follows a capture and any other state's energy are the first cell's. Counting from the valence-band top, the first cell alone gave (+2/+1) at 1.78 eV; (+1/0) not settled. A still larger cell might move the formation energy by up to as much again, either way.", "The level (+1/0) isn't given: a further electron may well be held like the one before it, but this method can't show how deeply. It isn't known whether the defect can turn negative.", "At a charge of +2, it has 8 O at 1.89 to 2.93 Å, where Pb had 8 O at 2.48 to 2.81 Å, and lies 0.8 Å off the site. At a charge of +1, with one unpaired electron and 92% of the atoms' spin on one Ti, it has 5 O at 1.97 to 2.99 Å, where Pb had 8 O at 2.48 to 2.81 Å, and lies 0.8 Å off the site.", "At a charge of +1 the defect can capture a hole from the valence-band top, which frees 1.84 eV. The atoms then move, by 2.5 amu^½ Å in mass-weighted distance, and give 0.87 eV to phonons, so the emission peaks at 0.97 eV. Of that relaxation, 0.33 eV is the correction for the cell's size, mostly for the ions' polarisation beyond it. The motion and its forces are only those within the cell. By the forces that set off that motion, the phonons' mean energy is 68 meV, and so the Huang–Rhys factor is 13. That makes the band 0.57 eV wide at half its height in the cold, and 0.61 eV at 300 K. The two states' parabolas cross 0.27 eV up, which is the classical barrier to capture without light. Any error in HSE06's gap passes into these energies. Stiff modes rule the phonons' mean energy, so the Huang–Rhys factor is a lower bound. In our tests in GaN, this method's emission peaks were 0.15 to 0.9 eV too low.", "These further numbers aren't settled. By r²SCAN's own states, at +2, +1 and 0, (+1/0) lies 1.07 eV inside the conduction band. A carrier in a wide orbital is counted from its band edge there, and moves with it from r²SCAN to HSE06. The energy of so spread an electron depends on the cell. At its one k-point, the perfect crystal's lowest empty level lies 0.00 eV above the conduction-band bottom.", "These numbers aren't settled, and are only for information. With the Fermi level at the valence-band top, the formation energy came out at 3.34 eV or less at a charge of 0. A bound isn't a run's energy, but that of the next charge with a weakly bound carrier added.", "O₂ is taken as no richer than at 1000 K and 1 bar, and all else is at 0 K. With the Fermi level less than 0.78 eV above the valence-band top its energy is below zero, so it would form until it had pushed the Fermi level back.", "Places off the site weren't searched at a charge of +2, and so small an ion may lie lower at one. Only the nearest neighbours are listed, so longer bonds may be left out. In such a compound of Pb and Ti, HSE06's gap may be too wide as well as too narrow, and the levels' depths err with it. The edges' error also passes into the formation energies of charged states, and of those with a shallow or localised carrier.", "The remaining notes are on the crystal's structure and ground state.", "Its cell's c ends 8% longer than in the measured structure from which it began, which is beyond the usual error."]}, "run_times": {"this_property": ["Our DFT code, r²SCAN single point, 6 runs: from 3 s (5 atoms, 150 k-points) to 70 s (60 atoms, 1 k-point, spin-polarised, charged cell) on 4 vCPUs, summing to 3.2 min.", "Our DFT code, HSE06 single point with band energies (5 atoms, 180 k-points, bands at 2 k-points): 19 s on 16 vCPUs (AMD EPYC).", "Our DFT code, r²SCAN single point with band energies (5 atoms, 256 k-points, bands at 4 k-points): 7 s on 4 vCPUs (Intel Xeon).", "Our DFT code, r²SCAN DFPT Γ-point phonons, permittivity and Born charges with their ground state (5 atoms, 150 k-points, further k-points of its own for the field's response): 19 s on 4 vCPUs (Intel Xeon 6975P-C).", "pydefect, finite-size charge corrections, 10 runs: 2 to 3 s each on 4 vCPUs, summing to 22 s.", "Its runs, timed or not, include those on the perfect crystal, and any on an element, but not those behind its hull of competing phases."]}}